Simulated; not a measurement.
{"formula": "AgF", "space_group": "P6_3/mmc", "property": "electric field gradients and quadrupole couplings", "method": {"name": "r²SCAN", "program": "dft", "known_error": "In our tests on 74 crystals, 83 quadrupole couplings of various elements lay typically 10% from the measured ones, and within 25% four times in five, though small ones can be far off."}, "notes": ["The gradients are for atoms at rest. Vzz is the tensor's principal value of largest size.", "The remaining notes are on the crystal's structure and ground state.", "A crystal with this formula and space group has been made, but this one began from another, predicted structure, and needn't have the same arrangement of atoms.", "r²SCAN puts Cu's and Ag's filled d levels too high, so such a compound's gap is typically 1 to 2 eV too narrow, and can close."], "caution": "The crystal's structure or ground state is in some doubt; see the notes after the results.", "values": {"sites": {"Ag": {"Vzz_1e21_V_per_m2": -1.1, "asymmetry": 0.0, "Vzz_axis": "along c (towards a neighbouring F)"}, "F": {"Vzz_1e21_V_per_m2": 0.91, "asymmetry": 0.0}}}, "structure": {"cell": {"a": 4.117, "c": 4.861}, "sites": [["Ag", "2c", "1/3", "2/3", 0.25], ["F", "2d", "1/3", "2/3", 0.75]], "relaxed_in": "r²SCAN", "starting_structure": "a calculated one from the Alexandria database"}, "ground_state": {"method": "r²SCAN", "program": "dft", "energy_above_hull_meV_per_atom": 98, "magnetic_order": "none"}, "notes_on_the_results": {"notes": ["By Löwdin's projections, Ag's d orbitals hold 9.97 electrons, and dxy + dx²−y² − (dxz + dyz)/2 − dz² is 0.00, with z along the axis of Vzz. These counts move charge from anions to cations, so they compare only between sites with like neighbours, and to about 0.03 electron. A positive imbalance makes Vzz more positive, but uneven p orbitals, which aren't counted, often outweigh it.", "The remaining notes are on the crystal's structure and ground state.", "The crystal lies 98 meV per atom above another structure of this formula, one from our own calculations in space group P6_3/mmc too but with its atoms arranged differently.", "Another structure of this formula, a measured one (COD 9008598) in space group Fm-3m, lies 78 meV per atom below the crystal."]}, "run_times": {"this_property": ["r²SCAN single point with electric field gradients (4 atoms, 648 k-points): 7 s on 4 vCPUs (Intel Xeon).", "r²SCAN single point (4 atoms, 648 k-points): 7 s on 4 vCPUs (Intel Xeon).", "Together these used 56 vCPU-seconds."]}}